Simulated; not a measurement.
{"formula": "PbS", "space_group": "Fm-3m", "property": "band gap under pressure", "method": {"name": "r²SCAN+rVV10, from cells of slightly less and more volume with the shape and atoms relaxed, at 0 K", "program": "dft", "known_error": "In our tests of r²SCAN on nine mostly stiff crystals without moments, the gap's dE/d ln V was on average 1.0 eV from the measured one and its dE/dP 7 meV per GPa, though a soft crystal's error per GPa can be many times that."}, "notes": ["The remaining notes are on the crystal's structure and ground state.", "The ground state's two gaps alone don't show whether spin–orbit coupling has inverted the bands.", "Without spin–orbit coupling, the gap in r²SCAN+rVV10 of a compound of Pb, Bi or Po can be far wider than the real one, as it is in PbTe and Bi₂Te₃.", "With spin–orbit coupling a gap in r²SCAN+rVV10 is usually too narrow, unless the bands are inverted, so it needn't be nearer the real one than the gap without."], "caution": "Some of these results are doubtful; see the notes after them.", "structure": {"cell": {"a": 5.941}, "sites": [["Pb", "4a", 0, 0, 0], ["S", "4b", 0.5, 0.5, 0.5]], "relaxed_in": "r²SCAN+rVV10", "starting_structure": "a measured one from the Crystallography Open Database"}, "values": {"gap_slope_with_pressure_meV_per_GPa": -63.7, "gap_slope_with_log_volume_eV": 3.86, "least_direct_gap_slope_with_log_volume_eV": 3.86, "hydrostatic_bulk_modulus_GPa": 60.6}, "measured": ["The measured bulk modulus is 58.6 GPa (quoted by Schmitt, Treatise on Geophysics, 2015).", "Another published value of the bulk modulus is 51 GPa, by x-ray diffraction under pressure, on a powder (Knorr et al., arXiv:cond-mat/0210013, 2002).", "Crystals usually soften as they warm, so a modulus that is measured at room temperature tends to lie below the true one at 0 K.", "Measured: bulk modulus 62 GPa (298 K, adiabatic).", "Measured: bulk modulus 52.8 GPa.", "Measured: bulk modulus 59.3 GPa (galena, single crystal, 298 K, from single-crystal elastic constants).", "Measured: pressure slope of the gap -91.5 meV/GPa (conduction minimum at L).", "Measured: pressure slope of the gap -91 meV/GPa (295 K, direct gap, optical absorption edge)."], "ground_state": {"method": "r²SCAN+rVV10", "program": "dft", "energy_above_hull_meV_per_atom": 0, "band_gap_eV": 0.59, "band_gap_with_spin_orbit_eV": 0.1, "magnetic_order": "none"}, "notes_on_the_results": {"notes": ["With 2% less and more volume (steps of 0.02 in ln V), and the shape and atoms relaxed, the pressure changes by +1.26 and −1.16 GPa, which is a bulk modulus of 60.6 GPa.", "The r²SCAN+rVV10 gap changes by −79 meV when squeezed and by +75 meV when stretched, so dE/d ln V is 3.86 eV and dE/dP is −63.7 meV per GPa.", "The gap stays direct, so the least direct gap has nearly the same slope.", "Spin–orbit coupling more than halves the gap in r²SCAN+rVV10, so these values, which leave it out, may be far off."]}, "run_times": {"this_property": ["r²SCAN+rVV10 relaxation in a fixed cell, 3 runs (2 atoms, 9×9×9 k-mesh, 1 step): 5 to 8 s each on 4 vCPUs, summing to 18 s.", "r²SCAN+rVV10 single point with band energies, 3 runs (2 atoms, 432 k-points, bands at 33 k-points): 2 to 3 s each on 4 vCPUs (AMD EPYC), summing to 8 s.", "Together these used 1.7 vCPU-minutes."]}}